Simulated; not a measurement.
{"formula": "Ba2Ge2Te5", "space_group": "Pna2_1", "property": "point defect", "of": {"defect": "N on Te's site", "site": ["Te", "4a", 0.0551, 0.6774, 0.9483]}, "method": {"name": "r²SCAN+rVV10 supercell at one k-point, searched from several starting structures in PBEsol, corrected for its size, and set against HSE06's band edges", "program": "VASP 6.6.1, with our DFT code for the band edges and the permittivity, and pydefect 0.10.1 for the correction", "known_error": "Twenty-four acceptors' levels were 0.26 eV from measured ones on average, and mostly too deep; formation energies were 0.5 eV off for Schottky and Frenkel pairs, nearly all in halides, and a like calculation of neutral oxygen vacancies was 0.8 eV off."}, "notes": ["Charges from +1 to −1 were calculated, in a supercell of 72 atoms whose images lie 13.6 Å apart. There, at one mean-value k-point, away from Γ, VASP relaxed eleven defect structures with PBEsol, and then, with r²SCAN+rVV10, the best at each charge that the defect held. A relaxation stops, often at its first step in the second functional, once it is predicted to gain under 4 meV more in the first or 8 meV in the second, and that gain is counted. One that runs out of steps may have up to 50 meV left. The size correction (after Kumagai and Oba) uses a static permittivity of 13.5 to 14.6 by axis. Of three sites it is on the one that is lowest at a charge of −1, by 0.94 and 0.96 eV in PBEsol. Its other charges were started only there, and on another site its levels may differ. Of the five sites that Te has, only three were calculated.", "N₂ is taken as no richer than at 1000 K and 1 bar, and all else is at 0 K.", "The remaining notes are on the crystal's structure and ground state.", "Without spin–orbit coupling, a narrow gap in r²SCAN+rVV10 of a compound of Sb, Te, Hg or Tl can be too wide as well as too narrow."], "caution": "Some of these results are doubtful; see the notes after them.", "values": {"host_band_gap_eV": 1.35, "stable_charges": [0, -1], "transition_levels": [{"charges": "0/-1", "above_valence_band_eV": 0.09, "below_conduction_band_eV": 1.26, "kind": "probably a shallow acceptor"}], "formation_energy_with_fermi_level_at_valence_band_top_eV": {"0": 3.14, "-1": 3.23}, "formation_energy_with_fermi_level_in_mid_gap_eV": 2.55, "growth_for_these_energies": {"favours_the_defect": "most", "chemical_potentials_from_elements_at_0_K_eV": {"N": -1.03, "Te": -0.27}, "in_equilibrium_with": ["elemental Ge", "N₂ gas at 1000 K and 1 bar", "solid BaTe from the Materials Project"]}, "unpaired_electrons": {"0": 1, "-1": 0}}, "structure": {"cell": {"a": 13.426, "b": 9.211, "c": 9.993}, "sites": [["Ba", "4a", 0.1658, 0.1044, 0], ["Ba", "4a", 0.181, 0.0613, 0.4829], ["Ge", "4a", 0.0223, 0.3213, 0.6901], ["Ge", "4a", 0.0634, 0.5246, 0.3563], ["Te", "4a", 0.0044, 0.9545, 0.2382], ["Te", "4a", 0.0551, 0.6774, 0.9483], ["Te", "4a", 0.0811, 0.7013, 0.5549], ["Te", "4a", 0.2116, 0.3766, 0.2624], ["Te", "4a", 0.2151, 0.3441, 0.7178]], "relaxed_in": "r²SCAN+rVV10", "starting_structure": "a calculated one from the Materials Project"}, "ground_state": {"method": "r²SCAN+rVV10", "program": "our DFT code", "energy_above_hull_meV_per_atom": 0, "magnetic_order": "none"}, "notes_on_the_results": {"notes": ["Aligned by the mean electrostatic potential, HSE06's valence-band top lies 0.24 eV below r²SCAN+rVV10's, and its conduction-band bottom 0.14 eV above r²SCAN+rVV10's, whose gap is 0.96 eV with the supercell's settings. These values leave out spin–orbit coupling, which narrows the ground state's gap by 0.04 eV. Unless it is said below, a deep level stays put while those edges move, so its depth changes by that edge's shift.", "At a charge of 0 the hole has a wide orbital made of the band's own states, so that hole's energy is counted from the valence-band top, and moves with it from r²SCAN to HSE06.", "At a charge of −1, it has 2 Ge at 1.86 Å, where Te had 2 Ge at 2.62 Å, and lies 0.8 Å off the site, and one Ba atom has moved 1.0 Å towards the defect's site. At a charge of 0, with one unpaired electron, it has 2 Ge at 1.83 Å, where Te had 2 Ge at 2.62 Å, and lies 1.0 Å off the site.", "With the Fermi level at the valence-band top, the formation energy is 3.24 eV at a charge of +1. By these runs that charge is never stable, and in a larger cell the defect may not keep it.", "The level (0/−1) is probably shallow, since nearly all of its depth is the correction for the cell's size. Only the nearest neighbours are listed, so longer bonds may be left out."]}, "run_times": {"this_property": ["Our DFT code, r²SCAN single point (36 atoms, 8 k-points): 46 s on 4 vCPUs (AMD EPYC).", "Our DFT code, r²SCAN single point (36 atoms, 36 k-points): 34 s on 16 vCPUs (AMD EPYC).", "Our DFT code, r²SCAN single point with band energies, 4 runs (36 atoms, 8 k-points): from 39 s (bands at 14 k-points) to 1.8 min (bands at 53 k-points) on 16 vCPUs (AMD EPYC), summing to 4.3 min.", "Our DFT code, HSE06 single point with band energies (36 atoms, 4 k-points, bands at 3 k-points): 6.3 min on 32 vCPUs (Intel Xeon).", "Our DFT code, r²SCAN single point with band energies (36 atoms, 24 k-points, bands at 4 k-points): 44 s on 16 vCPUs (Intel Xeon).", "Our DFT code, r²SCAN DFPT Γ-point phonons, permittivity and Born charges with their ground state (36 atoms, 24 k-points, further k-points of its own for the field's response): 23 min on 16 vCPUs (Intel Xeon).", "pydefect, finite-size charge corrections, 10 runs: 2 to 4 s each on 4 vCPUs (AMD EPYC), summing to 30 s.", "Its runs, timed or not, include those on the perfect crystal, and any on an element, but not those behind its hull of competing phases."]}}